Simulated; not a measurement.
{"material": "amorphous SiO₂/largely crystalline HfO₂ with an oxide layer of 75% Sc and 25% Al", "family": "dipole layers between amorphous silica and largely crystalline hafnia", "design": {"dopant": "Sc", "codopant": "Al", "share": 25}, "added_cations_1e14_per_cm2": {"Al": 1.81, "Sc": 5.44}, "method": "Learned potentials made this structure. NEP89 quenched the two films, and PET-MAD relaxed them, and then, with every mass set to 25 u, melted the middle of the stack at 5000 K, held it at 3200 K for 4.5 ps, cooled it to 1400 K in 9 ps and then to 100 K, and relaxed it. r²SCAN at 500 eV (PAW, Γ point, dipole correction) then relaxed it for up to 12 steps, towards 0.12 eV/Å. Atoms tagged 0 stayed where the potentials put them, and those tagged 2 moved as one body. The undoped stacks' and crystalline oxides' values were calculated beforehand in the DFT code, with the same PAW files. A threshold shift is the vacuum step of a blank, which is the same stack with a layer of HfO₂, less this stack's.", "check_against_measurements": "This method missed its check: for six elements, differences between mean shifts were 0.32 V off, where 0.25 was allowed and predicting no change gives 0.44. That supports a large change's direction, and not its size. The other quantities are unchecked. Measured with Al alone, in other stacks: +40 mV for each 10¹⁴/cm² (Suarez-Segovia et al., IEEE Electron Device Letters), and +0.12 V for 0.56 nm of its oxide (Zheng et al., IEEE Transactions on Electron Devices, 2022). Measured with Sc alone, in other stacks: −0.05 V for a whole film of its oxide, with fixed charge taken out (Adachi et al., ECS Transactions 11(4), 157, 2007).", "limits": "There is no silicon channel, gate metal or fixed charge, and the layer was put at the interface by hand. The potentials have no explicit long-range electrostatics. PET-MAD's energies favour large dipoles more than r²SCAN's do, so it probably exaggerates differences between layers. The slab's free faces can set its gap. The melt's height is fixed by an assumed volume for each oxide, which the added thickness mostly repeats.", "note": "This is one small glass. Its step scatters from glass to glass by 0.6 to 1.2 V, depending on the layer, so only the mean of many is a prediction. A state's shares are as the DFT code divides it among the atoms, and another division would give other shares.", "zero_of_the_shifts": "The blank only adds HfO₂ to HfO₂, which should shift nothing, yet its vacuum step lies 0.26 ± 0.05 V from that of the stack with no layer, for an unknown cause. So the zero of these shifts is unsure by about that much, and those from the blank were mostly more negative than the measured ones. This layer's mean shift is negative from the blank and positive from the stack with no layer, so the calculation doesn't show which way it moves a threshold.", "threshold_shift_of_all_cells_V": {"mean": -0.063, "standard_error": 0.067, "cells": 127, "mean_from_the_stack_with_no_layer": 0.198}, "r2SCAN": {"vacuum_step_hafnia_less_silica_eV": -1.368, "slab_gap_eV": 3.867, "highest_filled_state_shares": {"Si": 0.0, "O": 0.95, "Hf": 0.04, "Sc": 0.0, "Al": 0.0}, "lowest_empty_state_shares": {"Si": 0.03, "O": 0.21, "Hf": 0.01, "Sc": 0.75, "Al": 0.0}, "threshold_shift_V": -0.176, "largest_force_left_eV_per_angstrom": 0.072, "dopants": {"Al": {"effective_coordination_number": 3.46, "oxygen_bond_angstrom": 1.727, "share_of_its_oxygens_on_Si": 1.0, "share_of_its_oxygens_on_Hf": 0.0}, "Sc": {"effective_coordination_number": 4.51, "oxygen_bond_angstrom": 2.05, "share_of_its_oxygens_on_Si": 0.5, "share_of_its_oxygens_on_Hf": 0.67}}, "Si_O_Si_bridges": 38, "oxygens_on_one_Si": 20, "O_O_bonds": 0}, "structure_from_the_learned_potentials": {"cell_angstrom": [10.5, 10.5, 29.0], "elements": "Si O Si Si Si O O O O Si O O Si O O O O O Si O O Si O O Si Si O Si O Si O O O O Si O O Si O Si O O O Si Si O Si Si Si O Si O O O Si O O O O O O O O Si O O O O O Si O O Hf O Hf O O O O O O Hf O O O Hf Hf O Hf O O Hf Hf Hf O O Hf O Hf O O Hf Hf Hf O Hf O O O Hf O O Hf Hf Hf O O O O O O Hf O O Hf O O O O O O O O O O Hf O O Hf Hf O O O O Sc O O O Sc O O Al Al Sc O O O Sc O O Sc O Sc O", "tags": "00001001110001000001110011011001110110111000011011000011100110111100100022121212221221212222211121112112212222112212212112211122222111111211111111111111111111111111", "positions_angstrom": [[8.664, 9.329, 6.474], [10.185, 8.838, 6.413], [7.684, 6.596, 6.327], [7.259, 2.282, 8.753], [8.28, 3.82, 14.386], [2.057, 10.131, 6.395], [5.978, 1.662, 7.959], [3.892, 7.404, 12.413], [4.115, 4.271, 13.628], [1.926, 1.801, 9.283], [9.453, 3.037, 5.48], [3.985, 9.291, 7.87], [4.941, 5.082, 6.5], [10.033, 9.289, 10.483], [10.035, 4.465, 7.729], [1.264, 8.725, 8.459], [8.048, 9.364, 7.994], [1.68, 3.224, 8.526], [7.469, 8.053, 8.794], [6.82, 10.295, 14.077], [3.51, 7.417, 9.745], [3.37, 0.022, 11.116], [6.226, 5.941, 5.984], [8.746, 0.332, 5.864], [5.392, 4.564, 9.526], [3.892, 6.569, 11.049], [8.416, 2.32, 7.638], [8.413, 10.016, 13.696], [4.432, 3.495, 10.294], [5.539, 1.998, 6.414], [4.389, 0.881, 6.143], [0.409, 4.802, 10.169], [8.476, 7.333, 15.777], [7.746, 1.709, 10.205], [3.386, 0.126, 7.185], [2.687, 1.652, 10.816], [0.983, 4.462, 12.729], [2.026, 5.938, 6.348], [3.841, 0.099, 12.63], [6.059, 0.548, 15.347], [6.8, 3.831, 9.187], [6.88, 1.986, 5.491], [7.811, 8.13, 5.726], [4.512, 8.522, 9.172], [0.859, 4.606, 8.643], [0.65, 0.81, 9.32], [0.689, 4.375, 14.346], [1.22, 8.806, 6.837], [0.912, 5.56, 11.5], [2.614, 5.505, 11.282], [9.922, 4.499, 6.1], [8.8, 5.603, 5.705], [1.813, 5.718, 7.949], [5.887, 7.891, 8.653], [8.76, 8.828, 16.396], [8.159, 3.432, 12.798], [7.902, 7.826, 10.313], [4.932, 5.23, 8.104], [3.539, 5.602, 5.882], [2.073, 9.64, 10.775], [9.034, 9.981, 15.262], [0.9, 5.006, 5.584], [4.592, 9.773, 10.284], [0.828, 9.694, 9.726], [5.263, 5.772, 10.678], [8.878, 0.752, 12.784], [4.967, 3.49, 6.19], [1.839, 7.519, 6.095], [5.406, 1.886, 14.778], [8.409, 1.913, 6.067], [7.998, 6.759, 7.942], [3.024, 1.074, 8.428], [6.209, 5.164, 21.994], [7.321, 3.414, 21.703], [5.144, 6.968, 19.224], [10.042, 10.411, 21.506], [0.609, 1.648, 19.83], [7.652, 1.665, 23.517], [4.34, 5.574, 16.019], [4.843, 1.661, 23.469], [10.041, 3.407, 21.502], [3.545, 10.411, 23.092], [6.223, 8.676, 19.799], [2.073, 10.41, 21.7], [7.323, 10.416, 21.704], [6.23, 7.406, 16.188], [0.958, 1.661, 21.983], [6.072, 5.017, 19.875], [0.959, 8.661, 21.985], [2.401, 8.662, 23.515], [2.4, 1.664, 23.509], [8.797, 3.411, 23.09], [0.959, 5.16, 21.984], [10.47, 3.546, 19.228], [3.377, 1.955, 19.486], [1.546, 6.747, 17.513], [6.21, 8.665, 21.992], [3.454, 8.219, 19.663], [1.852, 7.012, 19.463], [6.598, 6.349, 17.821], [4.793, 10.414, 21.509], [2.687, 5.038, 17.102], [1.707, 1.976, 16.345], [8.796, 10.413, 23.092], [7.654, 5.162, 23.52], [6.641, 10.343, 18.689], [10.095, 1.662, 23.462], [4.844, 5.162, 23.468], [2.072, 6.911, 21.702], [6.207, 1.664, 21.993], [6.79, 0.894, 16.764], [1.027, 2.857, 14.73], [3.546, 6.91, 23.094], [3.543, 3.411, 23.093], [0.053, 10.344, 18.948], [10.04, 6.91, 21.502], [4.843, 8.661, 23.465], [0.114, 1.099, 17.245], [2.4, 5.161, 23.514], [2.062, 10.102, 18.243], [4.645, 10.352, 18.147], [8.799, 6.911, 23.093], [7.653, 8.667, 23.519], [5.497, 7.313, 14.367], [3.433, 10.48, 19.666], [3.054, 8.196, 14.985], [4.792, 6.912, 21.509], [10.095, 5.159, 23.459], [4.792, 3.411, 21.51], [2.072, 3.413, 21.697], [10.095, 8.656, 23.461], [7.268, 8.99, 17.091], [0.752, 8.624, 19.899], [8.599, 0.196, 18.696], [8.667, 8.632, 12.965], [3.313, 9.353, 16.664], [3.571, 5.5, 18.882], [7.321, 6.915, 21.709], [5.177, 3.713, 15.495], [4.902, 3.187, 19.356], [10.009, 8.634, 17.385], [5.836, 3.571, 17.57], [3.392, 3.183, 16.521], [0.975, 5.204, 19.919], [3.684, 6.317, 14.254], [6.964, 4.571, 14.994], [8.565, 2.536, 15.3], [1.611, 5.44, 15.193], [4.454, 9.023, 13.702], [8.688, 2.994, 18.505], [0.052, 6.845, 11.759], [8.224, 1.998, 11.833], [9.246, 8.075, 11.406], [10.125, 6.452, 16.71], [6.116, 1.631, 19.778], [9.392, 5.386, 18.085], [5.026, 9.798, 15.578], [3.429, 3.492, 11.924], [4.654, 7.836, 17.383], [2.63, 0.422, 15.709], [8.699, 1.646, 16.998], [1.183, 3.686, 17.629], [7.468, 4.666, 18.33], [9.636, 4.812, 14.655]]}, "structure_after_r2SCAN": {"cell_angstrom": [10.5, 10.5, 29.0], "elements": "Si O Si Si Si O O O O Si O O Si O O O O O Si O O Si O O Si Si O Si O Si O O O O Si O O Si O Si O O O Si Si O Si Si Si O Si O O O Si O O O O O O O O Si O O O O O Si O O Hf O Hf O O O O O O Hf O O O Hf Hf O Hf O O Hf Hf Hf O O Hf O Hf O O Hf Hf Hf O Hf O O O Hf O O Hf Hf Hf O O O O O O Hf O O Hf O O O O O O O O O O Hf O O Hf Hf O O O O Sc O O O Sc O O Al Al Sc O O O Sc O O Sc O Sc O", "tags": "00001001110001000001110011011001110110111000011011000011100110111100100022121212221221212222211121112112212222112212212112211122222111111211111111111111111111111111", "positions_angstrom": [[8.664, 9.329, 6.474], [10.185, 8.838, 6.413], [7.684, 6.596, 6.327], [7.259, 2.282, 8.753], [8.182, 3.776, 14.363], [2.057, 10.131, 6.395], [5.978, 1.662, 7.959], [3.749, 7.275, 12.281], [4.13, 4.069, 13.425], [1.896, 1.783, 9.252], [9.453, 3.037, 5.48], [3.985, 9.291, 7.87], [4.941, 5.082, 6.5], [10.004, 9.258, 10.438], [10.035, 4.465, 7.729], [1.264, 8.725, 8.459], [8.048, 9.364, 7.994], [1.68, 3.224, 8.526], [7.469, 8.053, 8.794], [6.736, 9.942, 13.915], [3.498, 7.376, 9.644], [3.323, -0.006, 11.109], [6.226, 5.941, 5.984], [8.746, 0.332, 5.864], [5.407, 4.514, 9.482], [3.83, 6.473, 10.916], [8.416, 2.32, 7.638], [8.349, 9.844, 13.592], [4.447, 3.391, 10.149], [5.539, 1.998, 6.414], [4.389, 0.881, 6.143], [0.299, 4.781, 10.119], [8.474, 7.056, 15.432], [7.694, 1.67, 10.197], [3.386, 0.126, 7.185], [2.637, 1.612, 10.79], [0.952, 4.293, 12.558], [2.026, 5.938, 6.348], [3.784, 0.048, 12.616], [5.981, 0.287, 15.122], [6.843, 3.838, 9.166], [6.88, 1.986, 5.491], [7.811, 8.13, 5.726], [4.512, 8.522, 9.172], [0.859, 4.606, 8.643], [0.624, 0.794, 9.274], [0.631, 4.094, 14.147], [1.22, 8.806, 6.837], [0.898, 5.481, 11.426], [2.572, 5.38, 11.113], [9.922, 4.499, 6.1], [8.8, 5.603, 5.705], [1.813, 5.718, 7.949], [5.887, 7.891, 8.653], [8.673, 8.512, 16.159], [8.008, 3.35, 12.8], [7.896, 7.785, 10.305], [4.932, 5.23, 8.104], [3.539, 5.602, 5.882], [2.032, 9.619, 10.761], [8.93, 9.812, 15.173], [0.9, 5.006, 5.584], [4.561, 9.74, 10.302], [0.801, 9.688, 9.704], [5.222, 5.685, 10.653], [8.746, 0.664, 12.777], [4.967, 3.49, 6.19], [1.839, 7.519, 6.095], [5.568, 1.685, 14.459], [8.409, 1.913, 6.067], [7.998, 6.759, 7.942], [3.024, 1.074, 8.428], [6.143, 4.672, 21.714], [7.255, 2.922, 21.424], [5.1, 6.552, 18.9], [9.976, 9.92, 21.226], [0.615, 1.137, 19.59], [7.586, 1.173, 23.238], [4.332, 5.266, 15.811], [4.777, 1.17, 23.19], [9.975, 2.915, 21.222], [3.479, 9.92, 22.813], [6.179, 8.21, 19.545], [2.007, 9.919, 21.421], [7.257, 9.924, 21.424], [6.331, 6.769, 15.866], [0.892, 1.169, 21.703], [6.017, 4.525, 19.597], [0.893, 8.17, 21.706], [2.335, 8.171, 23.235], [2.334, 1.172, 23.229], [8.731, 2.92, 22.811], [0.893, 4.668, 21.704], [10.499, 2.995, 18.971], [3.344, 1.54, 19.196], [1.491, 6.345, 17.258], [6.144, 8.174, 21.712], [3.394, 7.795, 19.346], [1.814, 6.54, 19.207], [6.64, 5.966, 17.66], [4.727, 9.922, 21.23], [2.64, 4.652, 16.839], [1.618, 1.613, 16.03], [8.73, 9.922, 22.813], [7.588, 4.671, 23.24], [6.574, 9.85, 18.412], [10.029, 1.171, 23.182], [4.778, 4.671, 23.188], [2.006, 6.42, 21.422], [6.141, 1.173, 21.713], [6.7, 0.533, 16.554], [0.848, 2.545, 14.457], [3.48, 6.419, 22.814], [3.477, 2.92, 22.813], [-0.017, 9.853, 18.668], [9.974, 6.419, 21.222], [4.777, 8.169, 23.185], [0.051, 0.825, 17.057], [2.334, 4.67, 23.234], [1.985, 9.675, 18.013], [4.577, 9.931, 17.944], [8.733, 6.42, 22.814], [7.587, 8.176, 23.239], [5.42, 7.138, 14.162], [3.334, 10.071, 19.438], [2.978, 7.873, 14.794], [4.726, 6.42, 21.229], [10.029, 4.668, 23.179], [4.726, 2.92, 21.23], [2.006, 2.922, 21.417], [10.029, 8.165, 23.182], [7.162, 8.547, 16.801], [0.689, 8.146, 19.62], [8.533, -0.235, 18.393], [8.744, 8.494, 12.895], [3.282, 8.969, 16.483], [3.497, 5.128, 18.608], [7.255, 6.423, 21.429], [5.134, 3.414, 15.281], [4.913, 2.716, 19.094], [9.943, 8.293, 17.124], [5.782, 3.182, 17.281], [3.341, 2.821, 16.081], [0.9, 4.716, 19.636], [3.664, 6.105, 14.078], [6.913, 4.651, 14.962], [8.353, 2.539, 15.354], [1.592, 5.103, 14.991], [4.355, 8.836, 13.543], [8.664, 2.582, 18.364], [0.114, 6.8, 11.731], [8.1, 1.919, 11.842], [9.288, 7.988, 11.336], [10.118, 6.115, 16.363], [6.085, 1.158, 19.508], [9.339, 4.983, 17.624], [4.796, 9.719, 15.335], [3.397, 3.391, 11.752], [4.724, 7.452, 17.06], [2.374, -0.036, 15.505], [8.617, 1.266, 16.803], [1.241, 3.254, 17.398], [7.478, 4.24, 18.034], [9.62, 4.647, 14.509]]}, "run_times": ["melt and quench of 2 cells with the learned potential PET-MAD, 64 runs (164 atoms): 2,057 to 5,938 s each on 4 vCPUs (AMD EPYC, Intel Xeon).", "r²SCAN relaxation, 128 runs (164 atoms): 103 to 852 s each on 16 vCPUs (AMD EPYC, Intel Xeon).", "HSE06 single point, 4 runs (164 atoms): 403 to 654 s each on 16 vCPUs (AMD EPYC)."]}